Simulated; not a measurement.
{"title": "Diffusion of In through C49 TiSi₂, by Si vacancies", "series": ["Guests in C49 TiSi₂, on the Si site", "In in silicides, on a non-metal's site"], "method": "Plane-wave PAW DFT in our DFT code, in a neutral periodic cell of the ideal crystal, of fixed size, at 0 K, with no zero-point energy or spin–orbit coupling. The learned potential PET-OMat-S 1.0 proposed starting structures, and gives none of the values. r²SCAN relaxed them with quicker settings: a 2×2×2 k-mesh, a smearing of 0.2 eV, coarser grids, larger cores for a host's late metals, and plane waves that fade out around 390 eV. r²SCAN's energies are single points at those structures, on a 5×5×5 mesh (interpolated from a coarser one) with that cutoff at 390 eV and a search for lower electronic and magnetic states, and are extrapolated from a smearing of 0.1 eV to none. PBEsol, RPBE and optB86b-vdW gave single points on the coarse mesh, with spin only where r²SCAN has moments and with those structures stretched to each one's own lattice, and take r²SCAN's correction for the mesh.", "search": "The potential found 27 forms and tried 57 paths between them. r²SCAN then made 16 relaxations, screened the saddles that could matter by single points, and made 6 climbing-image elastic bands, from bent starts. No saddle's vibrations were calculated. The search allows one vacancy, within 4.8 Å of the guest, and at most one host atom on a wrong site, so it leaves out clusters of vacancies. This is diffusion through the perfect lattice, while in a real film grain boundaries are often much faster.", "definitions": "The migration barrier is the highest saddle of the lowest path found on which the guest can travel without end, over the defect's lowest form. The pair has to travel as a whole, so the vacancy must also get round the guest, or leave it and come back. A binding energy is positive where the two attract. The activation energies are the highest saddle over the lone guest on its site, with and without the cost of making the vacancy, and hold at low temperature while few guests are paired. But where a vacancy costs less than the binding energy, most guests on these sites are paired in equilibrium, so the one with equilibrium vacancies counts from the pair, and equals the migration barrier. Clusters aren't allowed for. A guest that prefers another sort of site has to pay that difference too. A removed host atom goes to a reservoir at either of two limits. Each is where the host meets that pure element (hexagonal close-packed Ti; diamond-cubic Si) or, if that comes first, where the other element's vacancies cost nothing. Each method has its own limits, which are named as in r²SCAN. These are outer bounds, which ignore antisites, the host's other compounds and any that the guest would form. A relaxation volume is by how much the defect would swell the crystal at a fixed shape (which the bulk modulus also assumes), and directions are on the conventional cell's three axes.", "known_errors": "Against measurements, the main method's activation energies with equilibrium vacancies, taken at a pure element's chemical potential or midway between the two and not at these records' narrower limits, were 51% off on average (2.25 eV, and at worst 101% too high, for Mo in MoSi₂) for 10 cases in TiC, ZrC, NbC, NiAl, MoSi₂, TiSi₂, CoSi₂ and TiN, and 9 were too high. That misses our mark for the values. The other functionals erred alike. The cell's size and the search's limits explain a part. The rest, which wasn't tested, is probably that real samples are off stoichiometry, and diffuse by clusters of defects or along boundaries. So diffusion in a real film may be many decades faster. The barrier wasn't checked apart from the other terms. In tests, a final mesh 1.6 times as dense moved 9 barriers by 0.01 eV on average (0.4% of their size, and 0.03 eV at most), and 21 vacancies' formation energies by 0.03 eV on average (1.4% of their size, and 0.13 eV at most). Cells of twice the size moved 14 barriers by 0.09 eV on average (3.0% of their size, and 0.39 eV at most), and 12 vacancies' formation energies by 0.07 eV on average (2.3% of their size, and 0.29 eV at most). VASP in our DFT code's place moved 7 barriers by 0.01 eV on average (0.3% of their size, and 0.02 eV at most), and 4 vacancies' formation energies by 0.01 eV on average (0.3% of their size, and 0.02 eV at most). The search can miss a lower path or form. Of 53 routes that a test searched again, twice as hard and with other potentials, 4 ended with a saddle or a resting form over 0.1 eV lower, and 2 with one that much higher, by up to 23% of the barrier. Binding energies are less sure in proportion. The denser mesh moved 7 of them by 0.03 eV on average (9% of their size, and 0.06 eV at most), and the larger cells moved 10 by 0.04 eV (10%, and 0.14 eV at most).", "host": {"name": "C49 TiSi₂", "structure": "ZrSi₂ type (C49)", "space_group": "Cmcm (63)", "r²SCAN lattice constants, Å": [3.527, 13.514, 3.565], "r²SCAN bulk modulus, GPa": 139, "supercell": "120 sites, at least 13.2 Å from their images", "formation energy, eV per atom": {"r²SCAN": -0.55, "PBEsol": -0.67, "RPBE": -0.52, "optB86b-vdW": -0.57}, "r²SCAN mean Bader charges, e": {"Ti": 1.25, "Si": -0.62}, "r²SCAN chemical potentials, in eV from the pure elements'": {"Ti-rich (where Si vacancies cost nothing)": {"Ti": -0.25, "Si": -0.71}, "Si-rich": {"Ti": -1.66, "Si": 0.0}}}, "values": {"migration barrier, eV": {"r²SCAN": 0.81, "PBEsol": 0.73, "RPBE": 0.73, "optB86b-vdW": 0.71}, "vacancy's formation energy, eV": {"against pure Si": {"r²SCAN": 0.71, "PBEsol": 1.14, "RPBE": 0.69, "optB86b-vdW": 0.88}, "Ti-rich (where Si vacancies cost nothing)": {"r²SCAN": 0.0, "PBEsol": 0.14, "RPBE": 0.0, "optB86b-vdW": 0.03}, "Si-rich": {"r²SCAN": 0.71, "PBEsol": 1.14, "RPBE": 0.69, "optB86b-vdW": 0.88}}, "activation energy with equilibrium vacancies, eV": {"Ti-rich (where Si vacancies cost nothing)": {"r²SCAN": 0.81, "PBEsol": 0.73, "RPBE": 0.73, "optB86b-vdW": 0.71}, "Si-rich": {"r²SCAN": 1.43, "PBEsol": 1.66, "RPBE": 1.26, "optB86b-vdW": 1.38}}, "binding energy of the lowest pair, eV": {"r²SCAN": 0.09, "PBEsol": 0.22, "RPBE": 0.16, "optB86b-vdW": 0.21}, "activation energy at a fixed concentration of vacancies, eV": {"r²SCAN": 0.72, "PBEsol": 0.51, "RPBE": 0.57, "optB86b-vdW": 0.5}, "the path's highest hop that moves the guest": {"in which": "the guest moves 1.82 Å", "its top over the lowest pair, eV": {"r²SCAN": 0.3, "PBEsol": 0.3, "RPBE": 0.22, "optB86b-vdW": 0.26}}, "directions": "That barrier is for travel along [1 0 0] or any equivalent. A vacancy that goes further than 4.8 Å from the guest wasn't tried, and might open more directions at that barrier.", "migration barrier within the (0 1 0) plane or any equivalent (an upper bound), eV": {"r²SCAN": 0.84, "PBEsol": 0.76, "RPBE": 0.75, "optB86b-vdW": 0.73}, "migration barrier in all three dimensions (an upper bound), eV": {"r²SCAN": 2.27, "PBEsol": 2.26, "RPBE": 2.14, "optB86b-vdW": 2.21}, "agreement": "r²SCAN, PBEsol, RPBE and optB86b-vdW put the migration barrier from 0.71 to 0.81 eV, a spread of 12% of r²SCAN's value."}, "rates": {"about": "Each is log₁₀ of a rate in s⁻¹, as ν exp(−E/kT) with that functional's energy. ν is 5.2 THz, the frequency in a sine-shaped well of the limiting hop's r²SCAN height, length and mass. That leaves out the entropy and the number of equivalent hops, which can add two or more decades, and an error of 0.1 eV is 0.75 decades at 400 °C.", "one pair's passages over the highest saddle": {"100 °C": {"r²SCAN": 1.8, "PBEsol": 2.8, "RPBE": 2.9, "optB86b-vdW": 3.1}, "400 °C": {"r²SCAN": 6.6, "PBEsol": 7.2, "RPBE": 7.3, "optB86b-vdW": 7.4}, "800 °C": {"r²SCAN": 8.9, "PBEsol": 9.3, "RPBE": 9.3, "optB86b-vdW": 9.4}}}, "the lowest form, in r²SCAN": {"form": "The guest is on a site of Si, 0.35 Å from its centre. Empty site: Si (2.2 Å from the guest).", "guest's nearest atoms' distances, Å": {"Si": [2.61, 2.62, 2.84, 2.92, 2.95, 3.2, 3.23, 3.26, 3.31], "Ti": [2.7, 2.7, 2.9, 2.9]}, "guest's Bader charge, e": 0.03, "guest's Bader volume, Å³": 18.6, "guest's moment, μB": 0.0, "relaxation volume, Å³": 3.9, "atoms around the guest (x y z from it, Å)": "Si -2.06 0.01 1.60; Si 1.59 0.04 -2.09; Ti 1.60 2.15 -0.33; Ti -0.33 -2.12 1.63; Si -2.00 0.02 -2.02; Ti -2.05 2.04 -0.24; Ti -0.24 -2.01 -2.08; Si 1.49 -2.49 -0.21; Si -0.18 2.52 1.52; Si 3.20 0.02 -0.17; Si -0.17 -0.01 3.23; Si -2.00 -2.57 -0.25; Si -0.25 2.60 -2.03"}, "the highest saddle, in r²SCAN": {"on a hop in which": "an atom of Si moves 2.26 Å", "that atom's nearest atoms' distances, Å": {"Ti": [2.47, 2.49, 3.17], "Si": [2.53, 2.67, 2.72, 2.92, 2.97], "In": [2.77]}, "guest's nearest atoms' distances, Å": {"Si": [2.59, 2.63, 2.7, 2.77, 3.01, 3.02, 3.18, 3.21, 3.34], "Ti": [2.73, 2.74, 2.8, 2.82]}, "guest's Bader charge, e": -0.01, "guest's Bader volume, Å³": 17.5, "guest's moment, μB": 0.0, "relaxation volume, Å³": 4.9, "atoms around the guest (x y z from it, Å)": "Si 1.72 0.04 -1.94; Si -1.87 0.01 1.86; Si -1.92 0.03 -1.90; Ti 1.72 2.12 -0.14; Ti -0.16 -2.12 1.73; Si 1.02 -0.10 2.58; Ti -0.12 -2.02 -1.94; Ti -1.93 2.06 -0.08; Si -0.08 2.48 1.71; Si 1.62 -2.54 -0.08; Si -1.88 -2.57 -0.10; Si -0.12 2.61 -1.87; Si 3.34 0.03 -0.04"}, "path": {"about": "Energies here are r²SCAN's with the quicker settings, over form A, which is the lowest with the final ones. These hops can be repeated without end, and each round advances the guest by 1.76 Å along [1 0 0] on average.", "forms": {"A": {"energy, eV": 0.0, "form": "The guest is on a site of Si, 0.35 Å from its centre. Empty site: Si (2.2 Å from the guest)."}, "B": {"energy, eV": 0.47, "form": "The guest is on a site of Si, 0.01 Å from its centre. Empty site: Si (3.6 Å from the guest)."}}, "hops": [{"from": "A", "to": "B", "in which": "an atom of Si moves 2.26 Å", "top, eV": 0.8}, {"from": "B", "to": "A", "in which": "an atom of Si moves 2.26 Å", "top, eV": 0.8}, {"from": "A", "to": "A", "in which": "the guest moves 1.82 Å", "top, eV": 0.3}]}, "run_times": ["r²SCAN relaxation of the perfect supercell, in our DFT code (120 atoms): 64 s on 16 vCPUs (AMD EPYC).", "r²SCAN single points at the full cutoff, on the fine mesh with a search for lower electronic states, and on the coarse mesh, in our DFT code, 9 runs (119 to 120 atoms): 25 to 34 s each on one H100.", "single points in PBEsol, RPBE, optB86b-vdW, in our DFT code, 4 runs (119 to 120 atoms): 9 to 35 s each on one H100.", "relaxations of a reference crystal or molecule in each functional, in our DFT code, 8 runs (2 to 8 atoms): 5 to 69 s each on 8 vCPUs (AMD EPYC).", "a search for forms and paths with the learned potential PET-OMat-S 1.0, which only proposes structures (119 atoms): 344 s on 8 vCPUs (AMD EPYC).", "a stretch of the search for the lowest path, which is many r²SCAN relaxations and elastic bands, in our DFT code (119 atoms): 140 s on one H100.", "a search for single sites' forms with the learned potential PET-OMat-S 1.0, which only proposes structures, 2 runs (119 to 120 atoms): 112 to 196 s each on 4 vCPUs (AMD EPYC, Intel Xeon).", "r²SCAN relaxations of one site, in our DFT code, 2 runs (119 to 120 atoms): 186 to 323 s each on 8 vCPUs (AMD EPYC, AMD EPYC 9755)."]}